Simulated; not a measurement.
{"formula": "Ba3Fe2RuO9", "space_group": "P-3m1", "property": "band gap", "method": {"name": "HSE06, without phonons or spin–orbit coupling", "program": "The DFT code, with its own PAW data", "known_error": "In our tests on 44 magnetic insulators of 3d metals, HSE06 missed the measured gap, mostly an edge of absorption, by 0.7 eV on average, and was usually too wide."}, "notes": ["An atomic sphere holds only a third to three quarters of a 4d or 5d ion's spin.", "The remaining notes are on the crystal's structure and ground state.", "r²SCAN+U can choose the wrong magnetic order, or give one to a crystal that really has none."], "caution": "Some of these results are doubtful; see the notes after them.", "structure": {"cell": {"a": 5.685, "c": 6.991}, "sites": [["Ba", "1a", 0, 0, 0], ["Ba", "2d", "1/3", "2/3", 0.3329], ["Fe", "2d", "1/3", "2/3", 0.8529], ["Ru", "1b", 0, 0, 0.5], ["O", "3e", 0.5, 0, 0], ["O", "6i", 0.1609, 0.8391, 0.6587]], "relaxed_in": "r²SCAN+U (U = 2.5 eV on Fe)", "starting_structure": "a calculated one from the Alexandria database"}, "values": {"band_gap_eV": 1.0, "gap_type": null, "least_direct_gap_eV": null, "sizes_of_the_largest_moments_within_atomic_spheres_μB": {"Fe": 4.04, "Ru": 1.18, "O": 0.13}}, "ground_state": {"method": "r²SCAN+U", "program": "dft", "energy_above_hull_meV_per_atom": 7, "band_gap_eV": 0.0, "magnetic_order": "ferrimagnetic"}, "notes_on_the_results": {"notes": ["By itself the majority spin has a gap of 1.00 eV, and the minority spin one of 1.81.", "The band edges were sought over the whole zone, but the least direct gap wasn't.", "HSE06's state is the lowest that the DFT code found in a search among other orbitals, spin states and valences, in the ground state's cell and magnetic order.", "It lies 13 meV per atom below the state that HSE06 reaches without a search, which has no gap.", "Its electrons have less symmetry than the structure, which wasn't relaxed in that state.", "A distortion would probably widen the gap.", "The search can miss a lower state, and doesn't try orders of the charges or orbitals that need a larger cell.", "The gap is from a k-mesh of 100 points, and changes by under 1% on one of 294.", "HSE06 can hold up moments and open a false gap in a compound of a 4d or 5d metal that is really a metal, as many ruthenates and molybdates are.", "The structure was relaxed as a metal's, since r²SCAN+U leaves it no gap.", "The remaining notes are on the crystal's structure and ground state.", "The crystal lies 7 meV per atom above another structure of this formula, one built by analogy with a form of Ba₃Fe₂WO₉, in space group P6_3mc.", "In its magnetic order, a distortion shifts atoms by up to 0.01 Å, which is averaged out in the structure that is given.", "The ground state's Fermi level lies about 0.2 eV below a gap of about 0.6 eV, with 1 hole between them for every 15 atoms.", "The crystal comes out as a metal with its U, which suits insulators: a U favours moments, and an order of charges or orbitals that would open a gap can be missed.", "The ground state leaves out spin–orbit coupling, which is strong on Ru, and can change or remove the moments, and with them the order and any gap."]}, "run_times": {"this_property": ["HSE06 single point (15 atoms, 100 k-points, spin-polarised): 1.7 min on 16 vCPUs (Intel Xeon).", "HSE06 search for a lower state of the electrons (15 atoms, 100 k-points, spin-polarised): 22 min on 16 vCPUs (Intel Xeon).", "HSE06 single point with a search for the band edges (15 atoms, 100 k-points, spin-polarised): 97 s on 16 vCPUs (Intel Xeon).", "HSE06 single point with a search for the band edges, on a denser k-mesh (15 atoms, 294 k-points, spin-polarised): 3.5 min on 16 vCPUs (Intel Xeon).", "Together these used 7.7 vCPU-hours."]}}